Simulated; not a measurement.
{"formula": "OsI2F2", "space_group": "Cmmm", "property": "refractive index and optical absorption", "method": {"name": "r²SCAN+rVV10 by independent particles, moved to HSE06's gap, without excitons, local fields, phonons or spin–orbit coupling", "program": "dft", "known_error": "We have no test on magnets, and in our tests on 54 other crystals with direct gaps over 1.2 eV, it missed the refractive index measured below the gap by 3% on average."}, "notes": ["Spin–orbit coupling, which is left out, may change the gap and this spectrum.", "The onsets share the error of HSE06's gap. In our one test on a magnet of a 4d or 5d metal HSE06's gap was about 2 eV wider than the measured one, and in 44 magnetic insulators of 3d metals it missed by 0.7 eV on average.", "The remaining notes are on the crystal's structure and ground state.", "Without a U, the gap in r²SCAN+rVV10 of a compound with moments on an open d shell can be several times too narrow.", "The magnetic orders were compared without spin–orbit coupling, which is strong on Os, and can change which is lowest.", "r²SCAN+rVV10 can choose the wrong magnetic order, or give one to a crystal that really has none."], "caution": "Some of these results are doubtful; see the notes after them.", "values": {"refractive_index_at_long_wavelengths": 2.53, "electronic_permittivity": 6.39, "refractive_index_at_589_nm": 2.98, "refractive_index_at_589_nm_by_polarisation": {"along a": 2.48, "along b": 2.94, "along c": 3.47}, "birefringence_at_long_wavelengths": 0.677, "birefringence_at_589_nm": 0.987, "abbe_number": null, "onset_of_direct_absorption_at_1_per_μm_eV": 1.69, "onset_above_band_gap_eV": 0.04, "onset_of_direct_absorption_at_10_per_μm_eV": 2.35, "direct_absorption_at_589_nm_per_μm": 3.7, "efficiency_of_an_ideal_solar_cell_0.5_μm_thick_by_direct_absorption_percent": 27.2}, "structure": {"cell": {"a": 7.823, "b": 7.543, "c": 3.955}, "sites": [["Os", "2a", 0, 0, 0], ["I", "4j", 0, 0.2401, 0.5], ["F", "4g", 0.2441, 0, 0]], "relaxed_in": "r²SCAN+rVV10", "starting_structure": "a calculated one from the Open Quantum Materials Database"}, "ground_state": {"method": "r²SCAN+rVV10", "program": "dft", "energy_above_hull_meV_per_atom": 0, "magnetic_order": "antiferromagnetic"}, "notes_on_the_results": {"notes": ["Every transition is moved up by 0.89 eV, which makes the least direct gap 1.66 eV, as in HSE06. That is also its band gap.", "The transition across r²SCAN+rVV10's least direct gap is weak: its Kane energy 2|p|²/m is 0.25 eV, as a mean over polarisations (0.00 along a, 0.76 along b and 0.00 along c). The first transition at that point whose mean Kane energy is 1 eV or more lies 2.60 eV higher.", "Some polarisation reaches 1 per μm at 1.66 eV, and at 2.16 eV all of them do, a spread of 0.51 eV. By axis, it is first reached at 2.09 eV along a, 1.66 eV along b and 2.16 eV along c.", "Up to 9 eV, the mean ε₂, smoothed by 0.1 eV, has peaks of 6.6 at 2.6 eV, 7.7 at 4.3 eV and 8.4 at 4.8 eV.", "Light of 589 nm lies above the direct gap, so the index there is the real part of a complex one, which we haven't tested and which can change fast with the wavelength. The mean index rises by 0.2851 from 656 to 486 nm, for an Abbe number of 7.0, which doesn't count, since the crystal absorbs at or near those wavelengths.", "Sunlight (AM1.5G) offers 23.9 mA/cm² above the band gap of 1.66 eV, of which a film 500 nm thick on a mirror, with no reflection at its front, absorbs 21.8. With only the radiative loss of a perfect absorber with that gap, a film's efficiency would be 27.2%. That is as uncertain as the absorption near the edge.", "The shift exceeds the gap that it corrects, so the strength of the absorption near the edge is uncertain. Where that absorption is strong, the index is uncertain too, even at long wavelengths. In a magnet one shift for all transitions is crude, and those within an ion's own shell, which colour many such crystals, are missing. Local fields would lower the index and the absorption most for light polarised perpendicular to its chains. If p, d or f levels of Os and I form a band edge, spin–orbit coupling mixes them, which can brighten a weak or forbidden transition, though not one that parity forbids, and can shrink the spread between polarisations.", "The remaining notes are on the crystal's structure and ground state.", "A non-collinear magnetic order, of which none was calculated, is likely to be lower.", "By the formula's charges, its Os has four 5d electrons, and in an octahedron spin–orbit coupling usually leaves such an ion with no moment (J = 0). So the real crystal may well have no moments on Os, and no order of them. In our tests K₂OsBr₆ and Ba₂YIrO₆ kept their moments even with the coupling, though both are really non-magnetic (Warzanowski et al., doi:10.1103/PhysRevB.108.125120, 2023; and Hammerath et al., arXiv:1707.06027, 2017)."]}, "run_times": {"this_property": ["HSE06 single point with band energies (10 atoms, 32 k-points, bands at 1 k-point, spin-polarised): 10 s on 16 vCPUs (Intel Xeon).", "r²SCAN+rVV10 single point with independent-particle optics (10 atoms, 150 k-points, 75-point k-mesh for the optics, 118 bands, k·p interpolation between the k-points, spin-polarised): 28 s on 16 vCPUs (Intel Xeon).", "r²SCAN+rVV10 single point with independent-particle optics (10 atoms, 150 k-points, 1 k-point for the optics, 26 empty bands, spin-polarised): 21 s on 16 vCPUs (Intel Xeon).", "Together these used 16 vCPU-minutes."]}}